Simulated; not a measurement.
{"formula": "Tl2SnTeSe", "space_group": "P2_1/m", "property": "relaxed structure and formation energy", "method": {"name": "r²SCAN+rVV10", "program": "our DFT code"}, "notes": ["A learned potential took the relaxation's first steps, and DFT finished it. No distortion of lower symmetry was looked for, except any that an order of spins or orbitals brings, so the crystal may be unstable against one.", "The values with spin–orbit coupling rest on a further run, with no atom moved. All the others leave it out. In our tests on six compounds, our DFT code and VASP differed by 0.01 eV per atom on average in the coupling's effect on the formation energy.", "The hull is built from a list of measured and predicted phases of these elements, in the same method. Most of those were relaxed by a learned potential and then loosely by DFT, which in a few left the potential's cell as it was.", "Without spin–orbit coupling, which lowers free atoms of Tl, Pb, Bi and Po, the cohesive energy is too high.", "The states at the Fermi level are averaged over about 0.1 eV.", "A label such as Tl1 counts that element's sites, in the structure's order.", "Our list of phases has no other structure of this formula, so none was compared."], "values": {"formation_energy_eV_per_atom": -0.377, "energy_above_hull_meV_per_atom": 20, "cohesive_energy_eV_per_atom": 3.05, "band_gap_eV": 0.0, "states_at_fermi_level_per_eV_per_atom": 0.04, "unenhanced_sommerfeld_coefficient_mJ_per_K2_per_mol_of_atoms": 0.1, "density_g_per_cm3": 7.46, "volume_Å3_per_atom": 32.7, "magnetic_order": "none", "formation_energy_with_spin_orbit_eV_per_atom": -0.332, "band_gap_with_spin_orbit_eV": 0.0, "states_at_fermi_level_with_spin_orbit_per_eV_per_atom": 0.07, "dimensions_of_bonding": 3, "is_polar": false, "nearest_neighbours_Å": {"Sn–Se": 2.67, "Sn–Te": 2.96, "Tl–Se": 3.01}, "neighbours": {"Tl1": "2 Se at 3.01 Å, 1 Te at 3.30 Å, 1 Sn at 3.35 Å and 2 Tl at 3.37 Å", "Tl2": "3 Se (1 at 3.25 and 2 at 3.27 Å) and 3 Te (2 at 3.50 and 1 at 3.54 Å) [TlSe₃Te₃ octahedron, angles 76 to 103°]", "Sn": "1 Se at 2.67 Å, 2 Te at 2.96 Å, 1 Tl at 3.35 Å and 2 Sn at 3.39 Å", "Te": "2 Sn at 2.96 Å (94° apart) and 4 Tl (1 at 3.30, 2 at 3.50 and 1 at 3.54 Å)", "Se": "1 Sn at 2.67 Å and 5 Tl (2 at 3.01, 1 at 3.25 and 2 at 3.27 Å)"}, "lowest_mixture_of_other_formulas": [{"formula": "Tl2Te", "space_group": "C2/c", "share_of_atoms": 0.6, "formation_energy_eV_per_atom": -0.342, "structure_is_from": "the Materials Project"}, {"formula": "SnSe", "space_group": "Pnma", "share_of_atoms": 0.4, "formation_energy_eV_per_atom": -0.478, "structure_is_from": "the Materials Project"}], "energy_above_that_mixture_meV_per_atom": 20}, "structure": {"cell": {"a": 7.653, "b": 4.32, "c": 10.209, "beta": 104.38}, "sites": [["Tl", "2e", 0.1424, 0.25, 0.0996], ["Tl", "2e", 0.2728, 0.25, 0.4876], ["Sn", "2e", 0.3975, 0.25, 0.8765], ["Te", "2e", 0.8319, 0.25, 0.2729], ["Se", "2e", 0.6411, 0.25, 0.7288]], "relaxed_in": "r²SCAN+rVV10", "before_relaxation": {"source": "a calculated one from the Alexandria database", "space_group": "P2_1/m", "cell": {"a": 7.801, "b": 4.393, "c": 10.411, "beta": 104.15}, "sites": [["Tl", "2e", 0.1473, 0.25, 0.1059], ["Tl", "2e", 0.2705, 0.25, 0.4911], ["Sn", "2e", 0.3978, 0.25, 0.8731], ["Te", "2e", 0.83, 0.25, 0.2716], ["Se", "2e", 0.6377, 0.25, 0.7239]]}}, "notes_on_the_results": {"notes": ["Through its 1 Te and 2 Se, Tl1 shares a face with 1 Tl, and corners with 8 Tl (Tl–Se/Te–Tl 92 to 134°) and 4 Sn. Through its 3 Te and 3 Se, Tl2 shares faces with 1 Tl and 1 Sn, edges with 6 Tl, and corners with 6 Tl (Tl–Se/Te–Tl 134°) and 6 Sn. Through its 2 Te and 1 Se, Sn shares a face with 1 Tl, and corners with 10 Tl and 2 Sn (Sn–Te–Sn 94°).", "The formation energy is relative to hcp Tl, grey Sn, trigonal Te and trigonal Se.", "No moments survive from a start with parallel spins.", "It has no gap, as the valence and conduction bands overlap, by at least 0.34 eV.", "With spin–orbit coupling it has no gap, as the valence and conduction bands overlap by at least 0.38 eV. Without it there is none, as they overlap by at least 0.34 eV. The two overlaps come from different k-points, so a change in them needn't all be the coupling's."], "on_the_method": {"known_error": "On compounds with a large volume per atom in our tests, it missed measured formation enthalpies by 0.06 eV per atom and volumes by 1.7% on average. Its competing phases and elements may have used any of our builds. Put on one zero, their energies agreed within 0.13 meV per atom in nine of ten, but about one magnetic run in fifty ended in another state."}}, "run_times": {"relaxation_and_ground_state": ["The learned potential PET-MAD, first guess at the structure, which DFT may not use (10 atoms): 17 s on 4 vCPUs (AMD EPYC).", "Our DFT code, r²SCAN+rVV10 single point, 2 runs (10 atoms): 16 s (96 k-points, light settings) and 25 s (30 k-points, spin-polarised) on 4 vCPUs (Intel Xeon).", "Our DFT code, r²SCAN+rVV10 single point (10 atoms, 96 k-points, spin-polarised, light settings): 13 s on 16 vCPUs (Intel Xeon).", "Our DFT code, r²SCAN+rVV10 relaxation, 2 runs (10 atoms): 13 s (280 k-points, 2 steps) and 35 s (120 k-points, 9 steps) on 16 vCPUs (Intel Xeon).", "Our DFT code, r²SCAN+rVV10 single point with band energies, 3 runs (10 atoms, 140 k-points): from 7 s (bands at 8 k-points) to 22 s (bands at 216 k-points) on 16 vCPUs (Intel Xeon), summing to 45 s.", "Our DFT code, r²SCAN+rVV10 single point with density of states (10 atoms, 70 k-points, 560-point k-mesh for the density of states): 17 s on 16 vCPUs (Intel Xeon).", "Our DFT code, r²SCAN+rVV10+SOC single point with density of states (10 atoms, 70 k-points, 560-point k-mesh for the density of states): 57 s on 16 vCPUs (AMD EPYC).", "Our DFT code, r²SCAN+rVV10+SOC single point with band energies (10 atoms, 70 k-points, bands at 14 k-points): 22 s on 16 vCPUs (Intel Xeon).", "Together these used 58 vCPU-minutes."]}}